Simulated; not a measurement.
{"formula": "LiMgPO4", "space_group": "Pnma", "property": "spin–orbit splittings at the band edges", "method": {"name": "r²SCAN with spin–orbit coupling", "program": "dft", "known_error": "In our tests on 11 semiconductors with no atom heavier than tellurium, r²SCAN's split-off energies were typically 5% under the measured ones (in Carrier and Wei, arXiv:cond-mat/0403409), while its gaps are usually too narrow, and its spin splittings have had only one test against measurement (Sakano et al., arXiv:1205.3005)."}, "notes": ["The bands, and so the gap, were made self-consistent with spin–orbit coupling, with no atom moved.", "The crystal has an inversion, which with time reversal keeps every level twofold, so no band's spins are split.", "The remaining notes are on the crystal's structure and ground state.", "The gap in r²SCAN is typically 20 to 30% too narrow, by our tests."], "structure": {"cell": {"a": 10.118, "b": 5.891, "c": 4.679}, "sites": [["Li", "4a", 0, 0, 0], ["Mg", "4c", 0.2226, 0.25, 0.4821], ["P", "4c", 0.4057, 0.25, 0.9165], ["O", "4c", 0.0478, 0.25, 0.7012], ["O", "4c", 0.3996, 0.25, 0.242], ["O", "8d", 0.1658, 0.5432, 0.2791]], "relaxed_in": "r²SCAN", "starting_structure": "a measured one from the Crystallography Open Database"}, "values": {"r²SCAN_gap_without_the_coupling_eV": 6.48, "r²SCAN_gap_with_the_coupling_eV": 6.48, "valence_top_at": "Γ", "conduction_bottom_at": "Γ", "valence_spin_splitting_meV": 0, "valence_spin_splitting_coefficient_α_eV_Å": 0, "conduction_spin_splitting_meV": 0, "conduction_spin_splitting_coefficient_α_eV_Å": 0}, "ground_state": {"method": "r²SCAN", "program": "dft", "energy_above_hull_meV_per_atom": 0, "magnetic_order": "none"}, "notes_on_the_results": {"notes": ["Without the coupling, neither edge is a threefold level that lies clear of the other bands, so no split-off energy is given."]}, "run_times": {"this_property": ["r²SCAN+SOC single point with band energies (28 atoms, 36 k-points, with a search for the band edges over many further k-points): 16 s on 16 vCPUs (AMD EPYC)."]}}